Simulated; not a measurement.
{"formula": "La2YMg5", "space_group": "I4/mmm", "property": "plasma frequency and Fermi velocity", "method": {"name": "r²SCAN", "program": "The DFT code and BoltzTraP2 26.3.1", "known_error": "In our tests on 28 metals, its plasma frequencies missed the measured ones by 13% in the median and were mostly too high, most of all in the magnets Fe and FeSn, at 1.7 and 2.6 times the measured."}, "notes": ["BoltzTraP2 interpolated the bands from 625 irreducible k-points. The sums over the Fermi surface are at 300 K, without spin–orbit coupling. The plasma frequency is Drude's, unscreened. All electrons are taken to have one mean free path λ, which isn't calculated. Correlations that make electrons heavier are left out.", "These are the figures of the magnetic order that is given, and can change much with that order."], "caution": "The crystal's structure or ground state is in some doubt; see the notes after the results.", "values": {"plasma_frequency_eV": 2.92, "rms_fermi_velocity_1e5_m_per_s": 3.26, "resistivity_times_mean_free_path_1e-16_ohm_m2": 21.0, "lowest_plasma_frequency_eV": 2.36, "highest_plasma_frequency_eV": 3.16, "resistivity_times_mean_free_path_along_best_axis_1e-16_ohm_m2": 18.7, "resistivity_times_mean_free_path_along_worst_axis_1e-16_ohm_m2": 28.3, "spin_polarisation_of_current_percent": -5}, "structure": {"cell": {"a": 5.203, "c": 16.545}, "sites": [["La", "4e", 0, 0, 0.2615], ["Y", "2a", 0, 0, 0], ["Mg", "2b", 0, 0, 0.5], ["Mg", "8g", 0, 0.5, 0.1113]], "relaxed_in": "r²SCAN", "starting_structure": "a calculated one from the Alexandria database"}, "ground_state": {"method": "r²SCAN", "program": "dft", "energy_above_hull_meV_per_atom": 46, "magnetic_order": "ferromagnetic", "kind_of_order_is_decided_in_this_method": false}, "notes_on_the_results": {"notes": ["The plasma frequency is 3.16 eV in the ab plane and 2.36 along c, with a root mean square of 2.92.", "The resistivity times λ is 18.7 × 10⁻¹⁶ Ω m² in the ab plane and 28.3 along c, with a harmonic mean of 21.0.", "The mean plasma frequency is 2.02 eV for the majority spin and 2.11 eV for the minority spin, which add in squares. In these sums the two spins have 0.41 and 0.44 states per eV and atom, with root-mean-square velocities of 3.24 and 3.28 × 10⁵ m/s. With one relaxation time, the current's spin polarisation is 5%, in favour of the minority spin.", "The remaining notes are on the crystal's structure and ground state.", "The magnetic order is undecided, since the lowest states are too close to rank with confidence. DFT often gives a metal weak moments that the real one lacks, so this one's may not be real."]}, "run_times": {"this_property": ["r²SCAN single point with band energies, 7 runs (8 atoms, 392 k-points, spin-polarised): from 15 s (bands at 46 k-points) to 44 s (bands at 625 k-points) on 16 vCPUs (AMD EPYC), summing to 3.2 min.", "BoltzTraP2, band interpolation and Boltzmann transport, 4 runs (8 atoms, 11 bands): from 4 s (46 irreducible k-points) to 6 s (625 irreducible k-points) on 4 vCPUs (Intel Xeon), summing to 18 s.", "Together these used 52 vCPU-minutes."]}}